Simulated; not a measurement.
{"formula": "Cs3Ag2PuCl9", "space_group": "P-3m1", "property": "electric field gradients and quadrupole couplings", "method": {"name": "r²SCAN+U (U = 1 eV on Pu)", "program": "dft", "known_error": "In our tests on 74 crystals, none a known magnet or with a U, 83 quadrupole couplings lay typically 10% from the measured ones, but small ones can be far off, and in four salts with nearly degenerate d orbitals Fe's Mössbauer splittings were mostly 1.6 to 3 times too large."}, "notes": ["The gradients are for atoms at rest. Vzz is the tensor's principal value of largest size. A coupling is the size of eQVzz/h, for the isotope's tabulated quadrupole moment Q (Stone, IAEA, INDC(NDS)-0833, 2021). A site's number counts its element's sites in the structure's order.", "Spin–orbit coupling is left out, which can move the gradients at and beside Pu. In our tests it moved some heavy elements' by next to nothing, and Bi's in Bi₂Se₃ by over half.", "The remaining notes are on the crystal's structure and ground state.", "r²SCAN+U can choose the wrong magnetic order, or give one to a crystal that really has none."], "caution": "Some of these results are doubtful; see the notes after them.", "structure": {"cell": {"a": 7.554, "c": 9.324}, "sites": [["Cs", "1a", 0, 0, 0], ["Cs", "2d", "1/3", "2/3", 0.304], ["Ag", "2d", "1/3", "2/3", 0.8499], ["Pu", "1b", 0, 0, 0.5], ["Cl", "3e", 0.5, 0, 0], ["Cl", "6i", 0.1668, 0.8332, 0.662]], "relaxed_in": "r²SCAN+U (U = 1 eV on Pu)", "starting_structure": "a calculated one from the Alexandria database"}, "values": {"sites": {"Cs1": {"Vzz_1e21_V_per_m2": 3.78, "asymmetry": 0.18, "isotope": "133Cs", "quadrupole_coupling_size_MHz": 0.314, "highest_NQR_line_MHz": 0.067}, "Cs2": {"Vzz_1e21_V_per_m2": -1.67, "asymmetry": 0.19, "isotope": "133Cs", "quadrupole_coupling_size_MHz": 0.138, "highest_NQR_line_MHz": 0.03}, "Ag": {"Vzz_1e21_V_per_m2": -1.34, "asymmetry": 0.76}, "Pu": {"Vzz_1e21_V_per_m2": null}, "Cl1": {"Vzz_1e21_V_per_m2": 13.4, "asymmetry": 0.02, "Vzz_axis": "towards a neighbouring Ag", "isotope": "35Cl", "quadrupole_coupling_size_MHz": 26.5, "highest_NQR_line_MHz": 13.2}, "Cl2": {"Vzz_1e21_V_per_m2": 6.74, "asymmetry": 0.11, "Vzz_axis": "along its bonds to Ag and Pu", "isotope": "35Cl", "quadrupole_coupling_size_MHz": 13.3, "highest_NQR_line_MHz": 6.67}}}, "ground_state": {"method": "r²SCAN+U", "program": "dft", "energy_above_hull_meV_per_atom": 9, "magnetic_order": "ferromagnetic", "kind_of_order_is_decided_in_this_method": false}, "notes_on_the_results": {"notes": ["In 10²¹ V/m², Vzz comes out as +4.9 (asymmetry 0.45) at Pu. That isn't given as a value, since the f shell may be partly filled, and this calculation can't be relied on for which of its orbitals are filled.", "By Löwdin's projections, Cl1's p orbital along the axis of Vzz holds 1.74 electrons, and the two across it 1.89 each on average; Cl2's p orbital along the axis of Vzz holds 1.74 electrons, and the two across it 1.83 each on average. These counts move charge from anions to cations, so they compare only between sites with like neighbours, and to about 0.03 electron. In our tests an imbalance of under 0.2 electron followed the gradient poorly.", "At Cs1, Cs2 and Ag, a coarser mesh of k-points may change the gradient by up to a quarter, or by 0.04 × 10²¹ V/m² where it is small.", "The gradients are those of the magnetic state, whose order, uneven filling of the orbitals or slight distortion can give a site a gradient or an asymmetry that the structure's symmetry forbids. Where it makes a site's atoms differ, the largest is given. Vzz runs from +11.9 to +13.4 at Cl1 and from +6.43 to +6.74 at Cl2. An NQR line leaves out the hyperfine field of that order, which would split it.", "The remaining notes are on the crystal's structure and ground state.", "The ground state's moments on plutonium are the spins alone, without the orbital moments that spin–orbit coupling brings. The real moments on plutonium, and their order, may be quite different, or they may vanish.", "The magnetic order is undecided, since the lowest states are too close to rank with confidence.", "An order of the f orbitals strains the crystal by up to 0.7% and shifts atoms by up to 0.02 Å, which is averaged out in the structure that is given.", "The electrons with a U may settle in several states, and this is the lowest that a search found in this cell.", "The ground state's Fermi level lies about 0.2 eV below a gap of about 0.7 eV, with 1 hole between them for every 15 atoms.", "The crystal comes out as a metal with its U, which suits insulators: a U favours moments, and an order of charges or orbitals that would open a gap can be missed."]}, "run_times": {"this_property": ["r²SCAN+U single point with electric field gradients, 2 runs (15 atoms, spin-polarised): 2.0 min (240 k-points) and 2.5 min (480 k-points) on 16 vCPUs (Intel Xeon).", "r²SCAN+U single point (15 atoms, 288 k-points, spin-polarised): 2.0 min on 16 vCPUs (AMD EPYC).", "Together these used 1.8 vCPU-hours."]}}